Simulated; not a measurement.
{"formula": "Sc4SiPSe2", "space_group": "P2/m", "property": "electric field gradients and quadrupole couplings", "method": {"name": "r²SCAN", "program": "dft", "known_error": "In our tests on 74 crystals, 83 quadrupole couplings of various elements lay typically 10% from the measured ones, and within 25% four times in five, though small ones can be far off."}, "notes": ["The gradients are for atoms at rest. Vzz is the tensor's principal value of largest size. A coupling is the size of eQVzz/h, for the isotope's tabulated quadrupole moment Q (Stone, IAEA, INDC(NDS)-0833, 2021). A site's number counts its element's sites in the structure's order."], "caution": "Some of these results are doubtful; see the notes after them.", "values": {"sites": {"Sc1": {"Vzz_1e21_V_per_m2": -0.87, "asymmetry": 0.21, "Vzz_axis": "along its bonds to Se and Si", "isotope": "45Sc", "quadrupole_coupling_size_MHz": 4.63, "highest_NQR_line_MHz": 0.988}, "Sc2": {"Vzz_1e21_V_per_m2": 0.82, "asymmetry": 0.36, "Vzz_axis": "along its bonds to P and Se", "isotope": "45Sc", "quadrupole_coupling_size_MHz": 4.34, "highest_NQR_line_MHz": 0.919}, "Si": {"Vzz_1e21_V_per_m2": 0.32, "asymmetry": 0.58}, "P": {"Vzz_1e21_V_per_m2": 0.11, "asymmetry": 0.08}, "Se1": {"Vzz_1e21_V_per_m2": 0.97, "asymmetry": 0.57}, "Se2": {"Vzz_1e21_V_per_m2": 1.0, "asymmetry": 0.45}}}, "structure": {"cell": {"a": 6.638, "b": 3.826, "c": 6.71, "beta": 109.19}, "sites": [["Sc", "2m", 0.2572, 0, 0.7707], ["Sc", "2n", 0.2452, 0.5, 0.2333], ["Si", "1a", 0, 0, 0], ["P", "1e", 0.5, 0.5, 0], ["Se", "1f", 0, 0.5, 0.5], ["Se", "1g", 0.5, 0, 0.5]], "relaxed_in": "r²SCAN", "starting_structure": "a calculated one from the Alexandria database"}, "ground_state": {"method": "r²SCAN", "program": "dft", "energy_above_hull_meV_per_atom": 22, "magnetic_order": "none"}, "notes_on_the_results": {"notes": ["At Si, P, Se1 and Se2, a coarser mesh of k-points may change the gradient by up to a quarter, or by 0.04 × 10²¹ V/m² where it is small."]}, "run_times": {"this_property": ["r²SCAN single point with electric field gradients, 2 runs (8 atoms): 16 s (1,170 k-points) and 26 s (2,376 k-points) on 16 vCPUs (AMD EPYC)."]}}